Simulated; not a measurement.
{"formula": "MnCr2Se4", "space_group": "Fd-3m", "property": "orbital make-up of the electronic states", "method": {"name": "r²SCAN, with Löwdin's projections of the states", "program": "our DFT code", "known_error": "In our tests on 61 crystals, our DFT code and VASP agreed within 0.05 eV on a centre and 1 point on a share nine times in ten, but another choice of orbitals often changes a share by 10 to 60% of itself, and typically moves a centre by 0.1 eV, or by 0.3 for an early metal's d and 0.7 for a metal's p."}, "notes": ["Our DFT code projects the states on free atoms' orbitals, made orthogonal by Löwdin's method, and our own script averages over energy, so counts and shares are approximate.", "A shell's centre is the mean energy of the middle 80% of its filled states, over all its element's atoms, and its marks are the means around their 10% and 90% points. Its count includes its share of the bonds, so a formally empty shell has one too.", "Energies are from the valence-band top, and states are counted down to −12 eV, or −17 for Cr 3d and Se 4p. A shell may have gaps between its marks, so its centre is a mean and needn't be a level. Weight in a distant band can pull a mark far out, and the centre too.", "The shares of the highest filled and the lowest empty state are means over any states that are degenerate with them. Those within 0.3 eV can differ, since a flatter band nearby can outweigh that state.", "The rest of the states lies in shells that aren't named, such as most elements' outer s, or in no orbital, as between the atoms. Most metals' empty p shells aren't projected on, so their neighbours' counts and shares take in part of that weight.", "These states are calculated without spin–orbit coupling, which would split Se 4p.", "The remaining notes are on the crystal's structure and ground state.", "r²SCAN can choose the wrong magnetic order, or give one to a crystal that really has none."], "caution": "The crystal's structure or ground state is in some doubt; see the notes after the results.", "structure": {"origin_choice": 2, "cell": {"a": 10.66}, "sites": [["Mn", "8a", 0.125, 0.125, 0.125], ["Cr", "16d", 0.5, 0.5, 0.5], ["Se", "32e", 0.2608, 0.2608, 0.2608]], "relaxed_in": "r²SCAN", "starting_structure": "a calculated one from the Alexandria database"}, "values": {"filled_shells": {"Mn 3d": {"electrons_per_atom": 5.3, "centre_eV": -3.52, "lower_mark_eV": -4.7, "upper_mark_eV": -1.9}, "Cr 3d": {"electrons_per_atom": 4.7, "centre_eV": -2.49, "lower_mark_eV": -4.9, "upper_mark_eV": -1.4}, "Se 4p": {"electrons_per_atom": 4.8, "centre_eV": -3.22, "lower_mark_eV": -5.1, "upper_mark_eV": -1.3}}, "shares_within_0.3_eV_of_the_valence_band_top_percent": {"Se 4p": 79, "Mn 3d": 10, "Cr 3d": 8, "the rest": 3}, "shares_within_0.3_eV_of_the_conduction_band_bottom_percent": {"Cr 3d": 57, "Se 4p": 27, "Mn 3d": 1, "the rest": 15}, "shares_of_the_highest_filled_state_percent": {"Se 4p": 86, "Mn 3d": 11, "the rest": 2}, "shares_of_the_lowest_empty_state_percent": {"Cr 3d": 64, "Se 4p": 16, "Mn 3d": 1, "the rest": 18}, "other_spins_edge_below_the_valence_band_top_eV": 1.05, "other_spins_edge_above_the_conduction_band_bottom_eV": 0.52, "top_and_bottom_have_opposite_spins": false}, "ground_state": {"method": "r²SCAN", "program": "our DFT code", "energy_above_hull_meV_per_atom": 0, "magnetic_order": "ferromagnetic"}, "notes_on_the_results": {"notes": ["The remaining notes are on the crystal's structure and ground state.", "The gap depends on the magnetic order: on the k-points of the final runs in r²SCAN, an order with opposed spins at +12.5 meV per Mn or Cr atom has a gap about 0.5 eV wider than the given order's.", "Without a U, the gap in r²SCAN of a compound with moments on an open d shell can be several times too narrow."]}, "run_times": {"this_property": ["Our DFT code, r²SCAN single point with density of states (14 atoms, 5×5×5 k-mesh, 9×9×9 k-mesh for the density of states, spin-polarised): 28 s on 16 vCPUs (AMD EPYC)."]}}